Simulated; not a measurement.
{"formula": "Sr2ScIrO6", "space_group": "C2/m", "property": "plasma frequency and Fermi velocity", "method": {"name": "r²SCAN", "program": "The DFT code and BoltzTraP2 26.3.1", "known_error": "In our tests on 28 metals, its plasma frequencies missed the measured ones by 13% in the median and were mostly too high, most of all in the magnets Fe and FeSn, at 1.7 and 2.6 times the measured."}, "notes": ["BoltzTraP2 interpolated the bands from 1098 irreducible k-points. The sums over the Fermi surface are at 300 K, without spin–orbit coupling. The plasma frequency is Drude's, unscreened. All electrons are taken to have one mean free path λ, which isn't calculated. Correlations that make electrons heavier are left out.", "These are the figures of the magnetic order that is given, and can change much with that order.", "The remaining notes are on the crystal's structure and ground state.", "Without a U, r²SCAN can turn an insulating oxide or halide with moments into a metal.", "The magnetic orders were compared without spin–orbit coupling, which is strong on Ir, and can change which is lowest.", "r²SCAN can give a metal moments that are too large, or that the real one lacks, and can choose the wrong order."], "caution": "The crystal's structure or ground state is in some doubt; see the notes after the results.", "values": {"plasma_frequency_eV": 2.1, "rms_fermi_velocity_1e5_m_per_s": 2.69, "resistivity_times_mean_free_path_1e-16_ohm_m2": 32.5, "lowest_plasma_frequency_eV": 2.06, "highest_plasma_frequency_eV": 2.17, "resistivity_times_mean_free_path_along_best_axis_1e-16_ohm_m2": 30.8, "resistivity_times_mean_free_path_along_worst_axis_1e-16_ohm_m2": 33.7, "spin_polarisation_of_current_percent": -100}, "structure": {"cell": {"a": 9.757, "b": 5.629, "c": 5.68, "beta": 125.43}, "sites": [["Sr", "4i", 0.2491, 0, 0.746], ["Sc", "2a", 0, 0, 0], ["Ir", "2d", 0, 0.5, 0.5], ["O", "4i", 0.2573, 0, 0.2042], ["O", "8j", 0.0279, 0.2563, 0.2854]], "relaxed_in": "r²SCAN", "starting_structure": "a calculated one from the Materials Project"}, "ground_state": {"method": "r²SCAN", "program": "dft", "energy_above_hull_meV_per_atom": 0, "magnetic_order": "ferromagnetic"}, "notes_on_the_results": {"notes": ["The plasma frequency is 2.17 eV along b, 2.07 at 17° from c and 2.06 at 17° from the normal to the bc plane, with a root mean square of 2.10.", "The resistivity times λ is 30.8 × 10⁻¹⁶ Ω m² along b, 33.0 at 13° from the normal to the bc plane and 33.7 at 13° from c, with a harmonic mean of 32.5.", "The mean plasma frequency is 0.00 eV for the majority spin and 2.10 eV for the minority spin, which add in squares. In these sums the two spins have 0.00 and 0.29 states per eV and atom. With one relaxation time, the current's spin polarisation is 100%, in favour of the minority spin.", "The remaining notes are on the crystal's structure and ground state.", "By the formula's charges, its Ir has four 5d electrons, and in an octahedron spin–orbit coupling usually leaves such an ion with no moment (J = 0). So the real crystal may well have no moments on Ir, and no order of them. In our tests K₂OsBr₆ and Ba₂YIrO₆ kept their moments even with the coupling, though both are really non-magnetic (Warzanowski et al., doi:10.1103/PhysRevB.108.125120, 2023; and Hammerath et al., arXiv:1707.06027, 2017)."]}, "run_times": {"this_property": ["r²SCAN single point with band energies, 5 runs (10 atoms, 900 k-points, spin-polarised): from 22 s (bands at 150 k-points) to 51 s (bands at 320 k-points) on 16 vCPUs (AMD EPYC), summing to 2.7 min.", "BoltzTraP2, band interpolation and Boltzmann transport, 3 runs (10 atoms, 5 bands): from 3 s (150 irreducible k-points) to 9 s (1,098 irreducible k-points) on 4 vCPUs (AMD EPYC), summing to 15 s.", "Together these used 44 vCPU-minutes."]}}